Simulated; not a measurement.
{"material": "amorphous SiO₂/largely crystalline HfO₂ with an oxide layer of 75% Pm and 25% Eu", "family": "dipole layers between amorphous silica and largely crystalline hafnia", "design": {"dopant": "Eu", "codopant": "Pm", "share": 75}, "added_cations_1e14_per_cm2": {"Eu": 1.81, "Pm": 5.44}, "method": "Learned potentials made this structure. NEP89 quenched the two films, and PET-MAD relaxed them, and then, with every mass set to 25 u, melted the middle of the stack at 5000 K, held it at 3200 K for 4.5 ps, cooled it to 1400 K in 9 ps and then to 100 K, and relaxed it. r²SCAN in VASP at 420 eV (PAW, Γ point, dipole correction) then relaxed it for up to 12 steps, towards 0.12 eV/Å. Atoms tagged 0 stayed where the potentials put them, and those tagged 2 moved as one body. A threshold shift is the vacuum step of a blank, which is the same stack with a layer of HfO₂, less this stack's. The learned potential is poor for open 4f shells, so it melted Y in place of Eu, and only the DFT relaxation tells the two apart. There Eu is trivalent, with its 4f electrons held in the core, so their levels are left out of the gap. The learned potential is poor for open 4f shells, so it melted La in place of Pm, and only the DFT relaxation tells the two apart. There Pm is trivalent, with its 4f electrons held in the core, so their levels are left out of the gap. Our DFT code has no PAW file of Eu, Gd or Yb with 4f in the core, so VASP calculated these cells. The undoped ones are our DFT code's.", "check_against_measurements": "This method missed its check: for six elements, differences between mean shifts were 0.32 V off, where 0.25 was allowed and predicting no change gives 0.44. That supports a large change's direction, and not its size. The other quantities are unchecked. No measured shift was compared for Eu. No measured shift was compared for Pm.", "limits": "There is no silicon channel, gate metal or fixed charge, and the layer was put at the interface by hand. The potentials have no explicit long-range electrostatics. PET-MAD's energies favour large dipoles more than r²SCAN's do, so it probably exaggerates differences between layers. The slab's free faces can set its gap. The melt's height is fixed by an assumed volume for each oxide, which the added thickness mostly repeats.", "note": "This is one small glass. Its step scatters from glass to glass by 0.6 to 1.2 V, depending on the layer, so only the mean of many is a prediction. A state's shares are of its weight inside VASP's PAW spheres, and another division would give other shares.", "caution": "Some of these results are doubtful; see the notes after them.", "zero_of_the_shifts": "The blank only adds HfO₂ to HfO₂, which should shift nothing, yet its vacuum step lies 0.26 ± 0.05 V from that of the stack with no layer, for an unknown cause. So the zero of these shifts is unsure by about that much, and those from the blank were mostly more negative than the measured ones.", "threshold_shift_of_all_cells_V": {"mean": -0.5, "standard_error": 0.063, "cells": 128, "mean_from_the_stack_with_no_layer": -0.236}, "r2SCAN": {"vacuum_step_hafnia_less_silica_eV": 0.019, "slab_gap_eV": 3.723, "highest_filled_state_shares": {"Si": 0.0, "O": 0.92, "Hf": 0.08, "Pm": 0.0, "Eu": 0.0}, "lowest_empty_state_shares": {"Si": 0.33, "O": 0.53, "Hf": 0.0, "Pm": 0.13, "Eu": 0.01}, "threshold_shift_V": -0.871, "largest_force_left_eV_per_angstrom": 0.132, "dopants": {"Eu": {"effective_coordination_number": 6.08, "oxygen_bond_angstrom": 2.35, "share_of_its_oxygens_on_Si": 0.18, "share_of_its_oxygens_on_Hf": 0.73}, "Pm": {"effective_coordination_number": 5.36, "oxygen_bond_angstrom": 2.358, "share_of_its_oxygens_on_Si": 0.48, "share_of_its_oxygens_on_Hf": 0.52}}, "Si_O_Si_bridges": 42, "oxygens_on_one_Si": 11, "O_O_bonds": 0}, "structure_from_the_learned_potentials": {"cell_angstrom": [10.5, 10.5, 29.0], "elements": "Si O Si O O O O O O Si O O O O Si Si O Si O Si O O O O Si O Si Si O O Si O O Si Si Si O O O Si O Si O O O Si Si Si Si O O O O O O O O O O O Si Si O O Si O O Si O O O O O O O Hf Hf O O Hf O O O Hf O O Hf O Hf O O Hf O Hf O O Hf Hf O O Hf O O Hf O O O O Hf Hf Hf O O O O O Hf O Hf O O O O O O O O Hf Hf O O O Hf Hf Hf O O O O O O Hf Hf O Pm O Pm O O Eu O O O Pm O Pm O O O O Pm Eu O Pm", "tags": "00010100001101010001111001111001111101100101001000011001000111011110001111212111112121212121211111221211212122221112212222211211122122121222122211111111111111111111", "positions_angstrom": [[9.522, 5.212, 6.235], [1.116, 10.161, 7.445], [8.882, 2.516, 6.228], [1.371, 8.619, 9.837], [2.77, 6.05, 5.402], [6.426, 5.175, 11.754], [8.828, 3.955, 5.451], [6.67, 3.954, 8.801], [2.35, 8.626, 5.52], [1.227, 9.735, 5.855], [7.218, 7.207, 14.082], [2.198, 5.289, 12.673], [7.623, 1.512, 5.961], [4.384, 8.381, 9.731], [9.323, 7.994, 6.174], [2.729, 5.145, 8.934], [2.025, 3.406, 5.14], [4.542, 7.228, 8.685], [2.175, 1.933, 7.19], [2.236, 9.797, 10.586], [7.946, 1.564, 9.89], [0.32, 1.602, 9.119], [1.287, 0.026, 11.701], [5.944, 7.46, 7.866], [6.15, 8.318, 6.486], [3.622, 9.694, 11.538], [2.685, 4.01, 11.837], [0.369, 7.415, 9.114], [2.685, 0.412, 9.463], [8.635, 5.38, 7.602], [1.447, 2.0, 5.733], [6.151, 10.185, 10.152], [4.534, 9.299, 16.331], [6.975, 3.118, 14.573], [9.598, 2.26, 9.983], [0.764, 1.476, 12.296], [1.71, 0.561, 5.012], [5.587, 2.628, 10.671], [8.572, 9.315, 16.435], [3.375, 7.465, 5.97], [9.518, 6.581, 5.392], [5.839, 3.68, 11.933], [7.717, 8.217, 6.067], [4.189, 5.806, 9.336], [3.365, 7.484, 7.596], [2.111, 4.739, 6.116], [8.167, 5.959, 14.606], [8.258, 4.146, 8.577], [6.875, 0.624, 7.127], [3.033, 4.495, 7.411], [9.944, 7.774, 7.68], [8.273, 2.485, 15.254], [1.924, 2.608, 12.178], [5.924, 9.937, 6.579], [8.842, 2.826, 7.826], [8.618, 9.356, 10.516], [4.935, 7.755, 5.515], [0.576, 4.932, 6.614], [10.242, 9.147, 5.486], [1.467, 6.183, 8.871], [7.734, 10.295, 9.653], [6.442, 2.422, 9.369], [5.98, 1.523, 8.119], [9.816, 6.901, 10.197], [5.098, 9.159, 10.942], [9.142, 3.855, 9.928], [6.735, 2.802, 12.959], [1.67, 0.915, 8.343], [10.326, 1.927, 5.856], [8.086, 10.448, 7.972], [2.529, 4.116, 10.186], [9.387, 5.852, 13.56], [3.227, 8.955, 18.49], [6.823, 4.183, 18.059], [1.45, 4.709, 23.983], [1.462, 10.352, 18.622], [8.456, 6.154, 22.453], [3.76, 3.756, 17.636], [8.742, 1.369, 20.228], [10.156, 7.892, 19.892], [5.491, 2.898, 15.168], [1.469, 6.894, 16.48], [6.699, 2.318, 21.977], [10.4, 2.516, 19.804], [1.444, 2.266, 23.92], [3.035, 7.608, 14.418], [3.199, 3.561, 23.559], [0.066, 1.41, 18.075], [6.7, 3.568, 23.564], [8.398, 6.291, 20.171], [4.954, 9.96, 23.98], [3.348, 2.548, 19.831], [10.197, 7.561, 21.962], [2.979, 7.51, 19.917], [9.765, 4.026, 18.532], [1.666, 3.618, 19.58], [10.334, 8.311, 16.528], [4.709, 10.406, 18.441], [6.704, 10.288, 22.166], [8.456, 9.966, 23.978], [4.161, 2.218, 16.422], [3.204, 5.032, 22.168], [1.375, 6.361, 20.238], [6.855, 7.736, 19.93], [10.2, 10.287, 22.156], [4.687, 3.968, 20.081], [3.198, 2.311, 21.972], [4.895, 6.492, 15.934], [4.954, 0.903, 22.458], [10.203, 8.815, 23.546], [1.451, 0.9, 22.445], [10.192, 2.315, 21.966], [10.056, 6.811, 18.162], [6.669, 6.711, 18.194], [0.915, 4.382, 15.862], [8.452, 2.273, 23.929], [4.954, 6.151, 22.456], [1.431, 8.918, 20.149], [3.205, 8.814, 23.55], [6.714, 7.566, 21.971], [3.207, 7.56, 21.967], [3.205, 10.284, 22.159], [4.948, 4.712, 23.988], [0.423, 1.118, 13.804], [4.685, 0.874, 20.215], [1.453, 7.518, 23.915], [5.663, 1.172, 17.316], [3.378, 7.646, 16.504], [8.354, 5.41, 18.155], [8.463, 7.522, 23.928], [6.702, 5.039, 22.174], [6.304, 9.249, 18.688], [8.451, 0.907, 22.451], [1.452, 6.146, 22.449], [5.094, 5.064, 18.54], [4.946, 2.269, 23.933], [8.437, 8.934, 20.12], [4.958, 7.519, 23.926], [8.453, 4.716, 23.984], [10.202, 5.033, 22.164], [3.064, 1.209, 18.138], [6.708, 8.816, 23.556], [10.199, 3.562, 23.555], [1.454, 9.96, 23.97], [2.112, 9.932, 14.368], [0.228, 8.261, 14.558], [6.627, 8.22, 16.239], [4.957, 6.73, 20.256], [9.938, 1.966, 11.514], [1.312, 5.156, 17.958], [8.608, 6.236, 16.158], [10.215, 9.353, 18.414], [7.075, 4.765, 14.58], [0.092, 2.344, 15.779], [5.832, 8.196, 11.976], [8.232, 0.282, 18.383], [4.262, 3.925, 12.378], [2.687, 1.5, 15.35], [1.422, 9.654, 16.58], [1.472, 1.143, 20.299], [8.193, 7.176, 11.679], [1.029, 6.161, 14.362], [3.338, 6.342, 18.236], [4.883, 6.333, 13.539]]}, "structure_after_r2SCAN": {"cell_angstrom": [10.5, 10.5, 29.0], "elements": "Si O Si O O O O O O Si O O O O Si Si O Si O Si O O O O Si O Si Si O O Si O O Si Si Si O O O Si O Si O O O Si Si Si Si O O O O O O O O O O O Si Si O O Si O O Si O O O O O O O Hf Hf O O Hf O O O Hf O O Hf O Hf O O Hf O Hf O O Hf Hf O O Hf O O Hf O O O O Hf Hf Hf O O O O O Hf O Hf O O O O O O O O Hf Hf O O O Hf Hf Hf O O O O O O Hf Hf O Pm O Pm O O Eu O O O Pm O Pm O O O O Pm Eu O Pm", "tags": "00010100001101010001111001111001111101100101001000011001000111011110001111212111112121212121211111221211212122221112212222211211122122121222122211111111111111111111", "positions_angstrom": [[9.522, 5.212, 6.235], [1.116, 10.161, 7.445], [8.882, 2.516, 6.228], [1.337, 8.622, 9.868], [2.77, 6.05, 5.402], [6.454, 5.318, 11.555], [8.828, 3.955, 5.451], [6.67, 3.954, 8.801], [2.35, 8.626, 5.52], [1.227, 9.735, 5.855], [7.131, 7.219, 13.98], [2.304, 5.398, 12.503], [7.623, 1.512, 5.961], [4.391, 8.417, 9.689], [9.323, 7.994, 6.174], [2.726, 5.146, 8.931], [2.025, 3.406, 5.14], [4.542, 7.228, 8.685], [2.175, 1.933, 7.19], [2.214, 9.81, 10.584], [7.95, 1.567, 9.895], [0.313, 1.595, 9.109], [1.301, 0.087, 11.697], [5.944, 7.46, 7.866], [6.15, 8.318, 6.486], [3.599, 9.692, 11.524], [2.768, 4.044, 11.785], [0.335, 7.401, 9.144], [2.686, 0.406, 9.452], [8.635, 5.38, 7.602], [1.447, 2.0, 5.733], [6.124, 10.238, 10.153], [4.729, 9.259, 16.273], [7.022, 3.111, 14.335], [9.612, 2.274, 9.996], [0.812, 1.547, 12.322], [1.71, 0.561, 5.012], [5.526, 2.685, 10.616], [8.648, 9.202, 16.292], [3.375, 7.465, 5.97], [9.518, 6.581, 5.392], [5.898, 3.819, 11.793], [7.717, 8.217, 6.067], [4.186, 5.814, 9.334], [3.365, 7.484, 7.596], [2.111, 4.739, 6.116], [8.078, 5.949, 14.44], [8.258, 4.146, 8.577], [6.875, 0.624, 7.127], [3.033, 4.495, 7.411], [9.944, 7.774, 7.68], [8.345, 2.532, 14.996], [1.981, 2.673, 12.195], [5.924, 9.937, 6.579], [8.842, 2.826, 7.826], [8.552, 9.324, 10.525], [4.935, 7.755, 5.515], [0.576, 4.932, 6.614], [10.242, 9.147, 5.486], [1.464, 6.185, 8.888], [7.716, 10.305, 9.662], [6.431, 2.422, 9.366], [5.98, 1.523, 8.119], [9.764, 6.88, 10.191], [5.075, 9.188, 10.922], [9.155, 3.857, 9.913], [6.932, 2.954, 12.688], [1.67, 0.915, 8.343], [10.326, 1.927, 5.856], [8.086, 10.448, 7.972], [2.57, 4.066, 10.138], [9.222, 5.86, 13.299], [3.369, 8.946, 18.364], [6.882, 4.171, 17.623], [1.551, 4.618, 23.751], [1.605, 10.236, 18.416], [8.556, 6.063, 22.221], [3.793, 3.886, 16.929], [8.84, 1.259, 20.026], [10.294, 7.74, 19.672], [5.574, 2.634, 14.802], [1.54, 6.781, 16.178], [6.799, 2.228, 21.745], [10.459, 2.383, 19.559], [1.544, 2.175, 23.688], [3.16, 7.776, 14.232], [3.3, 3.471, 23.327], [0.126, 1.257, 17.836], [6.801, 3.478, 23.332], [8.467, 6.159, 19.924], [5.054, 9.869, 23.748], [3.409, 2.397, 19.676], [10.298, 7.47, 21.73], [3.095, 7.429, 19.704], [9.788, 3.87, 18.276], [1.74, 3.448, 19.309], [10.402, 8.191, 16.345], [4.87, 10.379, 18.219], [6.804, 10.197, 21.934], [8.557, 9.875, 23.746], [4.263, 2.104, 16.135], [3.304, 4.942, 21.936], [1.484, 6.269, 20.022], [6.928, 7.602, 19.707], [10.301, 10.197, 21.924], [4.654, 3.888, 19.507], [3.299, 2.22, 21.74], [4.912, 6.518, 15.763], [5.054, 0.812, 22.226], [10.304, 8.724, 23.314], [1.552, 0.809, 22.213], [10.293, 2.224, 21.734], [10.15, 6.682, 17.928], [6.764, 6.659, 17.93], [0.78, 4.265, 15.571], [8.552, 2.182, 23.697], [5.054, 6.06, 22.224], [1.53, 8.805, 19.927], [3.305, 8.723, 23.318], [6.814, 7.476, 21.739], [3.308, 7.469, 21.735], [3.306, 10.193, 21.927], [5.048, 4.621, 23.756], [0.45, 1.153, 13.813], [4.783, 0.803, 20.028], [1.554, 7.427, 23.683], [5.788, 1.18, 17.14], [3.384, 7.724, 16.32], [8.439, 5.32, 17.93], [8.564, 7.432, 23.696], [6.803, 4.948, 21.942], [6.432, 9.184, 18.521], [8.552, 0.816, 22.219], [1.553, 6.055, 22.217], [5.116, 5.006, 17.994], [5.047, 2.178, 23.701], [8.564, 8.769, 19.88], [5.059, 7.428, 23.694], [8.553, 4.626, 23.752], [10.303, 4.942, 21.932], [3.186, 1.174, 17.933], [6.809, 8.725, 23.324], [10.299, 3.472, 23.323], [1.555, 9.869, 23.738], [2.056, 9.855, 14.17], [0.237, 8.246, 14.37], [6.677, 8.153, 16.147], [5.055, 6.668, 20.032], [9.992, 2.026, 11.521], [1.451, 5.003, 17.657], [8.687, 6.216, 15.928], [10.372, 9.214, 18.199], [6.974, 4.764, 14.483], [-0.078, 2.285, 15.711], [5.808, 8.188, 11.916], [8.409, -0.032, 18.309], [4.347, 4.037, 12.332], [2.911, 1.211, 15.087], [1.643, 9.406, 16.4], [1.544, 1.012, 20.071], [8.082, 7.191, 11.625], [0.916, 6.052, 14.119], [3.4, 6.363, 17.984], [4.855, 6.434, 13.466]]}, "notes_on_the_results": {"known_limit": "Where our DFT code holds a lanthanide's 4f shell in the core, it uses pslibrary's PAW files with an added f projector. That projector was set by agreement with VASP, so a repeat in VASP isn't wholly independent. "}, "run_times": ["melt and quench of 2 cells with the learned potential PET-MAD, 64 runs (164 atoms): 1,916 to 7,999 s each on 4 vCPUs (AMD EPYC, Intel Xeon).", "r²SCAN relaxation in VASP, 128 runs (164 atoms): 861 to 7,116 s each on 16 vCPUs (AMD EPYC, Intel Xeon).", "HSE06 single point in VASP, 4 runs (164 atoms): 1,146 to 2,007 s each on 16 vCPUs (AMD EPYC)."]}